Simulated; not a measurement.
{"formula": "Rb2Rh3S4", "space_group": "Fmmm", "property": "electric field gradients and quadrupole couplings", "method": {"name": "r²SCAN", "program": "dft", "known_error": "In our tests on 74 crystals, none a known magnet or with a U, 83 quadrupole couplings lay typically 10% from the measured ones, but small ones can be far off, and in four salts with nearly degenerate d orbitals Fe's Mössbauer splittings were mostly 1.6 to 3 times too large."}, "notes": ["The gradients are for atoms at rest. Vzz is the tensor's principal value of largest size. A coupling is the size of eQVzz/h, for the isotope's tabulated quadrupole moment Q (Stone, IAEA, INDC(NDS)-0833, 2021). A site's number counts its element's sites in the structure's order.", "The gradients are those of the magnetic state, whose order, uneven filling of the orbitals or slight distortion can give a site a gradient or an asymmetry that the structure's symmetry forbids. Where it makes a site's atoms differ, the largest is given. An NQR line leaves out the hyperfine field of that order, which would split it.", "The remaining notes are on the crystal's structure and ground state.", "r²SCAN can choose the wrong magnetic order, or give one to a crystal that really has none."], "caution": "Some of these results are doubtful; see the notes after them.", "values": {"sites": {"Rb": {"Vzz_1e21_V_per_m2": -2.46, "asymmetry": 0.06, "Vzz_axis": "along b (towards a neighbouring S)", "isotope": "87Rb", "quadrupole_coupling_size_MHz": 7.93, "highest_NQR_line_MHz": 3.97}, "Rh1": {"Vzz_1e21_V_per_m2": -5.48, "asymmetry": 0.44}, "Rh2": {"Vzz_1e21_V_per_m2": -5.14, "asymmetry": 0.84}, "S": {"Vzz_1e21_V_per_m2": -4.85, "asymmetry": 0.07, "isotope": "33S", "quadrupole_coupling_size_MHz": 8.14, "highest_NQR_line_MHz": 4.07}}}, "structure": {"cell": {"a": 6.011, "b": 10.294, "c": 13.989}, "sites": [["Rb", "8i", 0, 0, 0.342], ["Rh", "4a", 0, 0, 0], ["Rh", "8e", 0.25, 0.25, 0], ["S", "16m", 0, 0.1669, 0.1123]], "relaxed_in": "r²SCAN", "starting_structure": "a calculated one from the Alexandria database"}, "ground_state": {"method": "r²SCAN", "program": "dft", "energy_above_hull_meV_per_atom": 0, "magnetic_order": "antiferromagnetic", "kind_of_order_is_decided_in_this_method": false}, "notes_on_the_results": {"notes": ["Where the asymmetry is near 1, Vzz's sign and axis say little.", "The remaining notes are on the crystal's structure and ground state.", "The magnetic order is undecided, since the lowest states are too close to rank with confidence.", "Calculated moments can open a gap as narrow as this crystal's in one that is really a metal, as r²SCAN's do in TaSe₂, though a real gap may also be wider.", "The ground state leaves out spin–orbit coupling, which is strong on Rh, and can change or remove the moments, and with them the order and any gap."]}, "run_times": {"this_property": ["r²SCAN single point with electric field gradients (18 atoms, 96 k-points, spin-polarised): 19 s on 16 vCPUs (Intel Xeon)."]}}